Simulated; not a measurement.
{"formula": "PbZrO3", "space_group": "Cm", "property": "refractive index and optical absorption", "method": {"name": "r²SCAN by independent particles, moved to HSE06's gap, without excitons, local fields, phonons or spin–orbit coupling", "program": "dft", "known_error": "In our tests on 54 crystals with direct gaps over 1.2 eV, it missed the refractive index measured below the gap by 3% on average, while Abbe numbers were about a quarter too high, and absorption near the edge was often only half the measured."}, "notes": ["If p, d or f levels of Pb form a band edge, spin–orbit coupling mixes them, which can brighten a weak or forbidden transition, though not one that parity forbids, and can shrink the spread between polarisations.", "The onsets share the error of HSE06's gap. In our tests on 56 compounds of Tl, Pb or Bi, HSE06 without spin–orbit coupling missed the measured gap by 0.5 eV on average, and was usually too wide.", "Coordinates of k are in the reciprocal axes of the conventional cell.", "The remaining notes are on the crystal's structure and ground state.", "The gap in r²SCAN is typically 20 to 30% too narrow, by our tests.", "With spin–orbit coupling a gap in r²SCAN is usually too narrow, so it needn't be nearer the real one than the gap without."], "caution": "Some of these results are doubtful; see the notes after them.", "structure": {"cell": {"a": 8.392, "b": 8.266, "c": 4.203, "beta": 90.61}, "sites": [["Pb", "2a", 0, 0, 0], ["Pb", "2a", 0.4842, 0, 0.9489], ["Zr", "4b", 0.2134, 0.2504, 0.521], ["O", "2a", 0.1611, 0, 0.5524], ["O", "2a", 0.713, 0, 0.5792], ["O", "4b", 0.1873, 0.233, 0.0392], ["O", "4b", 0.4516, 0.2192, 0.5635]], "relaxed_in": "r²SCAN", "starting_structure": "a calculated one from the Alexandria database"}, "values": {"refractive_index_at_long_wavelengths": 2.3, "electronic_permittivity": 5.29, "refractive_index_at_589_nm": 2.38, "refractive_index_at_589_nm_by_polarisation": {"at 42° from a": 2.36, "at 42° from c": 2.39, "along b": 2.4}, "birefringence_at_long_wavelengths": 0.034, "birefringence_at_589_nm": 0.039, "abbe_number": 22, "onset_of_direct_absorption_at_1_per_μm_eV": 3.85, "onset_above_band_gap_eV": 0.2, "onset_of_direct_absorption_at_10_per_μm_eV": 4.68, "direct_absorption_at_589_nm_per_μm": 0, "efficiency_of_an_ideal_solar_cell_0.5_μm_thick_by_direct_absorption_percent": 0.2}, "measured": ["Measured on PbZrO3 (Pbam): electronic permittivity 4.8.", "Measured on PbZrO3 (Pbam): refractive index 2.16 (at 589 nm, least principal value).", "Measured on PbZrO3 (Pbam): refractive index 2.2 (at 589 nm, greatest principal value)."], "ground_state": {"method": "r²SCAN", "program": "dft", "energy_above_hull_meV_per_atom": 38, "magnetic_order": "none"}, "notes_on_the_results": {"notes": ["Every transition is moved up by 0.57 eV, which makes the least direct gap 3.66 eV, as in HSE06. That is also its band gap.", "The transition across r²SCAN's least direct gap, at the zone-boundary point k = (1, 0, 0), is weak: its Kane energy 2|p|²/m is 0.05 eV, as a mean over polarisations. The first transition at that point whose mean Kane energy is 1 eV or more lies 0.16 eV higher.", "Some polarisation reaches 1 per μm at 3.81 eV, and at 4.29 eV all of them do, a spread of 0.48 eV. The first polarisation lies along a and the last at 3° from c, 88° apart.", "Up to 11 eV, the mean ε₂, smoothed, has peaks of 10 at 6.5 eV and 4.4 at 9.9 eV.", "Spin–orbit coupling, which is left out, narrows the least direct gap by 0.25 eV, and may move the onsets by as much."]}, "run_times": {"this_property": ["HSE06 single point with band energies (10 atoms, 45 k-points, bands at 6 k-points): 18 s on 16 vCPUs (AMD EPYC).", "r²SCAN single point with independent-particle optics, 2 runs (10 atoms, 128 k-points): 28 s (1 k-point for the optics, 27 empty bands) and 5.2 min (42 empty bands) on 4 vCPUs (AMD EPYC).", "Together these used 28 vCPU-minutes."]}}